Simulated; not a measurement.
{"formula": "LaYIn2Se4", "space_group": "P2/m", "property": "refractive index and optical absorption", "method": {"name": "r²SCAN+rVV10 by independent particles, moved to HSE06's gap, without excitons, local fields, phonons or spin–orbit coupling", "program": "dft", "known_error": "In our tests on 54 crystals with direct gaps over 1.2 eV, it missed the refractive index measured below the gap by 3% on average, while Abbe numbers were about a quarter too high, and absorption near the edge was often only half the measured."}, "notes": ["r²SCAN+rVV10 misplaces the f levels of La, so the transitions from or to them are unreliable.", "The onsets share the error of HSE06's gap. In our tests on 150 semiconductors to which it gave 1 to 4 eV, HSE06 missed the measured gap by 0.3 eV on average, and was up to about 1 eV too narrow in ionic ones.", "Coordinates of k are in the reciprocal axes of the conventional cell."], "caution": "Some of these results are doubtful; see the notes after them.", "values": {"refractive_index_at_long_wavelengths": 2.88, "electronic_permittivity": 8.27, "refractive_index_at_589_nm": 3.31, "refractive_index_at_589_nm_by_polarisation": {"along b": 3.2, "along a": 3.21, "perpendicular to the ab plane": 3.5}, "birefringence_at_long_wavelengths": 0.134, "birefringence_at_589_nm": 0.302, "abbe_number": null, "onset_of_direct_absorption_at_1_per_μm_eV": 2.04, "onset_above_band_gap_eV": 0.93, "onset_of_direct_absorption_at_10_per_μm_eV": 2.8, "direct_absorption_at_589_nm_per_μm": 1.2, "efficiency_of_an_ideal_solar_cell_0.5_μm_thick_by_direct_absorption_percent": 11.3}, "structure": {"cell": {"a": 7.338, "b": 4.226, "c": 8.017, "beta": 107.63}, "sites": [["La", "1a", 0, 0, 0], ["Y", "1e", 0.5, 0.5, 0], ["In", "1f", 0, 0.5, 0.5], ["In", "1g", 0.5, 0, 0.5], ["Se", "2m", 0.274, 0, 0.7883], ["Se", "2n", 0.2509, 0.5, 0.2168]], "relaxed_in": "r²SCAN+rVV10", "starting_structure": "a calculated one from the Alexandria database"}, "ground_state": {"method": "r²SCAN+rVV10", "program": "dft", "energy_above_hull_meV_per_atom": 87, "magnetic_order": "none"}, "notes_on_the_results": {"notes": ["Every transition is moved up by 0.25 eV, which makes the least direct gap 1.37 eV, as in HSE06. The band gap in HSE06 is 1.12 eV, and without phonons nothing is absorbed between the two.", "The transition across r²SCAN+rVV10's least direct gap, at the zone-boundary point k = (0, 0, 0.5), is weak: its Kane energy 2|p|²/m is 0.06 eV, as a mean over polarisations. The first transition at that point whose mean Kane energy is 1 eV or more lies 0.82 eV higher.", "Direct absorption that is under 1 per μm, but can still matter in a thick piece, begins at the least direct gap of 1.37 eV.", "Some polarisation reaches 1 per μm at 1.96 eV, and at 2.31 eV all of them do, a spread of 0.34 eV. The first polarisation lies nearly perpendicular to the ab plane and the last along a, 83° apart.", "Up to 8 eV, the mean ε₂, smoothed, has a peak of 17 at 4.3 eV.", "Light of 589 nm lies above the direct gap, so the index there is the real part of a complex one, which we haven't tested and which can change fast with the wavelength. The mean index rises by 0.3740 from 656 to 486 nm, for an Abbe number of 6.2, which doesn't count, since the crystal absorbs at or near those wavelengths.", "Sunlight (AM1.5G) offers 43.8 mA/cm² above the band gap of 1.12 eV, of which a film 500 nm thick on a mirror, with no reflection at its front, absorbs 15.4 by direct transitions. With only the radiative loss of a perfect absorber with that gap, a film's efficiency would be 11.3%.", "The remaining notes are on the crystal's structure and ground state.", "At its size, the gap in r²SCAN+rVV10 is typically 20 to 40% too narrow, by our tests, and can be under half the real one."]}, "run_times": {"this_property": ["HSE06 single point with band energies (8 atoms, 72 k-points, bands at 4 k-points): 31 s on 16 vCPUs (AMD EPYC).", "r²SCAN+rVV10 single point with independent-particle optics, 2 runs (8 atoms, 72 k-points): 27 s (1 k-point for the optics, 31 empty bands) and 7.3 min (60 empty bands) on 4 vCPUs (AMD EPYC).", "Together these used 39 vCPU-minutes."]}}